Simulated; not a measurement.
{"formula": "Sr2CaGe2", "space_group": "P4/mbm", "property": "magnetic moments under pressure", "method": {"name": "r²SCAN, from cells of slightly less and more volume with the shape and atoms relaxed, at 0 K", "program": "dft", "known_error": "In our tests of r²SCAN on three strongly magnetic metals, the net moment's fall with pressure was within 12% of the measured one in two of them, but three times too small in YFe₂, and in 29 crystals whose d ln m/d ln V was 1 or more, another meta-GGA found no magnetic order in half, and typically differed by a factor of two in the rest."}, "caution": "The crystal's structure or ground state is in some doubt; see the notes after the results.", "values": {"log_moment_slope_with_log_volume": 0.16, "hydrostatic_bulk_modulus_GPa": 37.4}, "structure": {"cell": {"a": 8.059, "c": 4.685}, "sites": [["Sr", "4g", 0.1741, 0.6741, 0], ["Ca", "2b", 0, 0, 0.5], ["Ge", "4h", 0.3875, 0.8875, 0.5]], "relaxed_in": "r²SCAN", "starting_structure": "a calculated one from the Alexandria database"}, "ground_state": {"method": "r²SCAN", "program": "dft", "energy_above_hull_meV_per_atom": 96, "magnetic_order": "ferromagnetic", "kind_of_order_is_decided_in_this_method": false}, "notes_on_the_results": {"notes": ["With 2% less and more volume (steps of 0.02 in ln V), and the shape and atoms relaxed, in the same magnetic order, the pressure changes by +0.78 and −0.71 GPa, which is a bulk modulus of 37.4 GPa. Each 1% of volume changes a by 0.31% and c by 0.38%.", "The integral of the spin density's size, which is 0.17 μB per atom, changes by −0.35% when squeezed and by +0.29% when stretched, so d ln m/d ln V is 0.16. The net moment changes by +0.006 and −0.006 μB per formula unit.", "The remaining notes are on the crystal's structure and ground state.", "The magnetic order is undecided, since a rougher run with opposed spins, which are slight within the atomic spheres, ended near or below parallel spins and wasn't followed up. DFT often gives a metal weak moments that the real one lacks, so this one's may not be real."]}, "run_times": {"this_property": ["r²SCAN relaxation in a fixed cell, 7 runs (10 atoms, 300 k-points, spin-polarised): from 10 s to 47 s (both of those: 2 steps) on 16 vCPUs, summing to 2.5 min."]}}